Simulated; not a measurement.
{"formula": "K2Sn(NH2)6", "space_group": "R-3", "property": "point defect", "of": {"defect": "N on Sn's site"}, "method": {"name": "r²SCAN supercell at one k-point, searched from several starting structures in PBEsol, corrected for its size, and set against HSE06's band edges", "program": "VASP 6.6.1, with our DFT code for the band edges and the permittivity, and pydefect 0.10.1 for the correction"}, "notes": ["Charges from +1 to −1 were calculated, in a supercell of 84 atoms whose images lie 9.9 Å apart. There, at one mean-value k-point, away from Γ, VASP relaxed eleven defect structures with PBEsol, and then, with r²SCAN, the best at each charge that the defect held. A relaxation stops, often at its first step in the second functional, once it is predicted to gain under 4 meV more in the first or 8 meV in the second, and that gain is counted. One that runs out of steps may have up to 50 meV left. The size correction (after Kumagai and Oba) uses a static permittivity of 4.7 to 5.3 by axis.", "Only the nearest neighbours are listed, so longer bonds may be left out.", "The remaining notes are on the crystal's structure and ground state.", "The gap in r²SCAN is typically 20 to 30% too narrow, by our tests."], "caution": "Some of these results are doubtful; see the notes after them.", "structure": {"cell": {"a": 6.317, "c": 20.026}, "sites": [["K", "6c", 0, 0, 0.178], ["Sn", "3a", 0, 0, 0], ["N", "18f", 0.003, 0.2795, 0.0657], ["H", "18f", 0.0421, 0.7636, 0.2957], ["H", "18f", 0.0692, 0.5534, 0.2584]], "relaxed_in": "r²SCAN", "starting_structure": "a calculated one from the Materials Project"}, "values": {"stable_charges": null, "transition_levels": null, "formation_energy_with_fermi_level_at_valence_band_top_eV": null, "formation_energy_with_fermi_level_in_mid_gap_eV": null}, "ground_state": {"method": "r²SCAN", "program": "our DFT code", "energy_above_hull_meV_per_atom": 0, "magnetic_order": "none"}, "notes_on_the_results": {"notes": ["The band edges are HSE06's, by our DFT code, 3.8 eV apart. Aligned by the mean electrostatic potential, HSE06's valence-band top lies 0.60 eV below r²SCAN's, and its conduction-band bottom 0.27 eV above r²SCAN's, whose gap is 2.96 eV with the supercell's settings. These values leave out spin–orbit coupling, which hardly changes the ground state's gap. Unless it is said below, a deep level stays put while those edges move, so its depth changes by that edge's shift.", "The defect's levels aren't settled, since at a charge of +1 and 0 a run didn't finish or didn't settle.", "The study goes on without counting those runs of the defect, so none of the numbers below is settled. As the Fermi level rises through the gap, the defect's charge goes from +1 to 0. (+1/0) lies 1.36 eV above the valence-band top and 2.48 eV below the conduction-band bottom: its electron traps itself on and around one N (one with 2 K neighbours). That comes from the closed shell's own orbital, counted from the band edge, which avoids the self-interaction that spreads such a carrier. This level moves with that edge, so HSE06's shift is no part of its depth.", "At a charge of +1, it has 3 N at 1.22 to 1.54 Å and 6 H at 1.86 to 2.60 Å, where Sn had 6 N at 2.19 Å and 12 H at 2.67 Å (of which 3 N are now 3.43 to 3.53 Å away and 6 H are now 3.51 to 4.15 Å away), and lies 1.1 Å off the site, and 3 H atoms have moved 2.1 to 2.3 Å off their sites. At a charge of 0 the defect has the trapped electron. 36% of its orbital is on one N, with 52% in all on three more N nearby. The first N's 2 bonds to K, of 3.00 to 3.42 Å, change by between −0.49 and +0.10 Å. The angle between those two bonds opens from 68° to 77°. A bond breaks between two N, which part from 1.54 to 3.01 Å.", "Formation energy, not settled: 2.95 eV with the Fermi level in mid-gap (1.60 eV at the valence-band top and 2.95 eV at the conduction-band bottom), with chemical potentials, counted from the elements at 0 K, of −0.33 eV for N and −0.04 eV for Sn, in equilibrium with solid K₆Sn₂₅ from the Materials Project, solid K(NH₃)₂NH₂ from the Materials Project and solid KSn from the Materials Project. By these energies the crystal can't form from H₂ and N₂ at 1000 K and 1 bar (−0.71 eV for H and −1.03 eV for N), so the growth that needs the least of those gases is taken, whether or not it is the best.", "At a charge of 0 the defect can capture a hole from the valence-band top, which frees 1.36 eV. Its luminescence isn't settled, since its levels aren't, so these numbers are only for information. The atoms then move, by 6.5 amu^½ Å in mass-weighted distance, and give 1.42 eV to phonons, which is more than that, so it gives off no light. Of that relaxation, 0.29 eV is the correction for the cell's size, mostly for the ions' polarisation beyond it. The motion and its forces are only those within the cell. By the forces that set off that motion, the phonons' mean energy is 57 meV, and so the Huang–Rhys factor is 25. The two states' parabolas cross 0.00 eV up, which is the classical barrier to capture without light. Any error in HSE06's gap passes into these energies.", "At a charge of +1 and 0 at least one starting structure didn't settle, or rearranged the whole cell, and is left out."], "on_the_method": {"known_error": "This sort of defect wasn't checked systematically, but donors' levels deeper than 0.1 eV were 0.4 eV from measured ones on average, and anion vacancies' 0.6 eV; formation energies were 0.5 eV off for Schottky and Frenkel pairs, nearly all in halides, and a like calculation of neutral oxygen vacancies was 0.8 eV off."}}, "run_times": {"this_property": ["Our DFT code, r²SCAN single point (21 atoms, 50 k-points): 6 s on 4 vCPUs (AMD EPYC).", "Our DFT code, HSE06 single point (21 atoms, 50 k-points): 31 s on 16 vCPUs (AMD EPYC).", "Our DFT code, r²SCAN single point with band energies (21 atoms, 98 k-points, bands at 4 k-points): 9 s on 4 vCPUs (AMD EPYC).", "Our DFT code, r²SCAN DFPT Γ-point phonons, permittivity and Born charges with their ground state (21 atoms, 81 k-points, further k-points of its own for the field's response): 32 s on 16 vCPUs (AMD EPYC).", "pydefect, finite-size charge corrections, 19 runs: 2 to 3 s each on 4 vCPUs (AMD EPYC), summing to 51 s.", "Its runs, timed or not, include those on the perfect crystal, and any on an element, but not those behind its hull of competing phases."]}}